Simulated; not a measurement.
{"formula": "Zr2TiAu", "space_group": "P4_2/mmc", "property": "magnetic ground state among collinear orders", "method": {"name": "r²SCAN", "program": "dft", "known_error": "On metals with no moment on V to Ni or in an f shell in our tests, it told rightly whether a magnet has a net moment or is an antiferromagnet in 4 of 7, gave moments to 7 of 18 that have no magnetic order, and made weak magnets' moments several times too large. Its competing phases and elements may have used any of our builds. Put on one zero, their energies agreed within 0.13 meV per atom in nine of ten, but about one magnetic run in fifty ended in another state."}, "notes": ["The moments are spins alone, and a site's is that within a sphere whose radius is about 0.4 of its atom's shortest bond.", "The values with spin–orbit coupling rest on a further run, with no atom moved and the spins started along c. All the others leave it out.", "r²SCAN can give a metal moments that are too large, or that the real one lacks, and can choose the wrong order."], "caution": "Some of these results are doubtful; see the notes after them.", "structure": {"cell": {"a": 5.37, "c": 5.426}, "sites": [["Zr", "4j", 0.254, 0, 0], ["Ti", "2f", 0.5, 0.5, 0.25], ["Au", "2c", 0, 0.5, 0]], "relaxed_in": "r²SCAN", "starting_structure": "a calculated one from the Open Quantum Materials Database"}, "values": {"magnetic_order": "antiferromagnetic", "kind_of_order_is_decided_in_this_method": true, "net_moment_μB_per_formula_unit": 0.0, "site_moments_μB": {"Ti": [0.66, -0.66]}, "with_spin_orbit": {"sizes_of_spin_moments_μB": {"Ti": 0.62}}, "without_it_on_the_same_k_points": {"sizes_of_spin_moments_μB": {"Ti": 0.64}}, "list_of_orders": [{"order": "spins opposed in none of the Ti–Ti pairs at 2.71 Å and 3/4 at 5.37 Å", "energy_meV_per_magnetic_atom": -11.3}, {"order": "the ground state's order (spins opposed in none of the Ti–Ti pairs at 2.71 Å and all at 5.37 Å)", "energy_meV_per_magnetic_atom": -11.1}, {"order": "spins opposed in none of the Ti–Ti pairs at 2.71 Å and half at 5.37 Å", "energy_meV_per_magnetic_atom": -8.4}, {"order": "parallel spins", "energy_meV_per_magnetic_atom": 0}]}, "ground_state": {"method": "r²SCAN", "program": "dft", "energy_above_hull_meV_per_atom": 44}, "notes_on_the_results": {"notes": ["By their coarse meshes of k-points, the list's energies can be several meV off.", "Spins are parallel out to 2.71 Å, and opposed in all of the Ti–Ti pairs at 5.37 Å and in none at 5.43 Å. The spins form alternating (110) layers, 3.8 Å apart.", "This is the lowest state found from 12 collinear starts. The list's distances and energies, per Ti, are from rougher runs with fewer k-points, on the structure relaxed from parallel spins. With the full k-points, and relaxed only where that promised a gain, this state lies 10.9 meV per Ti below parallel spins. Relaxing this order promised next to no gain, so its structure is the one to which the parallel start relaxed. The order that is lowest in the list ends 0.5 meV per Ti above this one. The list leaves out further states, from +4.3 up."]}}